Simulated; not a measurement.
{"material": "NbB on AlGaAs₂(001)", "family": "metallic compounds on III–V and II–VI semiconductors", "design": {"semiconductor": "AlGaAs2", "face": "(001)", "contact": "NbB"}, "name": "NbB on AlGaAs₂(001)", "semiconductor": "AlGaAs2", "semiconductor_face": "(001)", "contact": "NbB", "contact_structure": "relaxed from COD 1511254", "contact_space_group": "Cmcm", "spin": "none, so any magnetic order is left out", "terminating_element": null, "segregated_element": null, "method": "Periodic cells of alternating semiconductor and contact, each with two interfaces and its own orientation of the contact, which takes the strain. The learned potential PET-MAD chose each cell's endings and arrangement. Our DFT code then relaxed all but the semiconductor's middle in r²SCAN (PAW, 480 eV). A barrier joins r²SCAN's Fermi level to the bulk's HSE06 band edges through the electrostatic potential in that middle, with spin–orbit coupling in the valence edge. It and the interface energy are means of the cell's two interfaces. The interface energy is against the bulk semiconductor and the strained contact, whose strain energy is the learned potential's, at the chemical potentials given, which are in the middle of any range that is left free, and against the pure element for any added atoms. That with no reservoir has each cell at the potentials that favour it least, of those that the two crystals allow with the difference between the two mixed elements held as given. A relaxation has settled once its forces are under 0.12 eV/Å and the next step promises under 0.03 eV, or once they are under 0.35 eV/Å and two steps have gained under 0.03 eV.", "check_against_measurements": {"summary": "This method failed its comparison with measurements on such contacts. Against 47 published barriers of cleanly laid contacts on III–V crystals, nearly all pure metals and two on an antimony-covered face, it was 0.30 eV off (root mean square), and 0.19 eV too low on average. The difference between two contacts on one crystal was 0.22 eV off, which is worse than the 0.17 eV of predicting none, though the difference between two semiconductors under one metal did beat that. These compounds, the ordered alloys and interface energies are unchecked. So these values are this method's, and aren't known to be a real contact's.", "properties": {}}, "notes": ["with one cell, the barrier is that of the arrangement found, and another search could give a different one", "arsenic's chemical potential is against its layers as r²SCAN relaxed them, which lie much further apart than in grey arsenic", "every interface is clean and at 0 K; the search lets the outer 3 to 4 Å of each crystal mix, which for a reactive metal can take up most or all of the contact, as that may be only 11 Å thick", "the search is short and can miss the lowest arrangement, and the barriers have no image lowering or band bending", "the k-mesh is shifted to leave out the zone's centre, so states at a band's very edge aren't sampled; a negative barrier means that the Fermi level lies in the band, and its size is rough", "VASP supplied the band edges' small steps from the k-mesh to the true extrema, and the spin–orbit shift", "the two mixed elements' chemical potentials differ as the energies of formation of AlAs and GaAs do, or as nearly as the contact allows", "AlGaAs₂ is an ordered crystal, which stands for the alloy with equal parts", "a parent compound's calculated gap is 0.2 to 0.4 eV too narrow, so this crystal's is probably narrower than the real alloy's"], "caution": "Some of these results are doubtful; see the notes after them.", "electron_barrier_eV": 0.9, "hole_barrier_eV": 0.84, "hse06_band_gap_eV": 1.74, "interface_energy_J_per_m2": 1.55, "interface_energy_with_no_reservoir_J_per_m2": 1.95, "values_are": "means over the cells", "cells_without_a_result": 0, "barrier_standard_error_eV": 0.14, "barrier_standard_error_is": "from the 0.14 eV by which such a contact's cells usually scatter", "chemical_potentials_against_the_elements_eV": {"Al": -0.79, "Ga": -0.45, "As": -0.45, "Nb": -0.85, "B": -0.85}, "cells": [{"contact_face": "(010)", "contact_strains_percent": [0.2, -3.8], "area_angstrom2": 80.6, "formula": "Al20As49B48Ga20Nb48", "electron_barrier_eV": 0.9, "hole_barrier_eV": 0.84, "interface_energy_J_per_m2": 1.55, "rough_electron_barriers_at_the_semiconductors_upper_and_lower_faces_from_the_field_in_its_middle_eV": [0.85, 0.95], "k_mesh": [4, 4, 1], "largest_force_eV_per_angstrom": 0.153, "relaxation_settled": true, "thickest_mixed_layer_angstrom": 0.0, "contact_atoms": 96, "contact_atoms_over_3.6_angstrom_from_the_semiconductors": 57, "structure_from_the_learned_potential": {"lattice_angstrom": [[4.015, 8.029, 0.0], [-8.029, 4.015, 0.0], [3.334, 0.404, 38.432]], "species": ["Nb", "Nb", "Nb", "Nb", "Nb", "Nb", "Nb", "Nb", "B", "B", "B", "B", "B", "B", "B", "B", "B", "B", "B", "B", "B", "B", "B", "B", "Nb", "Nb", "Nb", "Nb", "Nb", "Nb", "Nb", "Nb", "As", "As", "As", "As", "As", "As", "As", "Al", "Al", "Al", "Al", "Al", "As", "As", "As", "As", "As", "Ga", "Ga", "Ga", "Ga", "Ga", "As", "As", "As", "As", "As", "Al", "Al", "Al", "Al", "Al", "As", "As", "As", "As", "As", "Ga", "Ga", "Ga", "Ga", "Ga", "As", "As", "As", "As", "As", "Al", "Al", "Al", "Al", "Al", "As", "As", "As", "As", "As", "Ga", "Ga", "Ga", "Ga", "Ga", "As", "As", "As", "As", "As", "Al", "Al", "Al", "Al", "Al", "As", "As", "As", "As", "As", "Ga", "Ga", "Ga", "Ga", "Ga", "As", "As", "As", "As", "As", "As", "As", "Nb", "Nb", "Nb", "Nb", "Nb", "Nb", "Nb", "Nb", "B", "B", "B", "B", "B", "B", "B", "B", "B", "B", "B", "B", "B", "B", "B", "B", "Nb", "Nb", "Nb", "Nb", "Nb", "Nb", "Nb", "Nb", "Nb", "Nb", "Nb", "Nb", "Nb", "Nb", "Nb", "Nb", "B", "B", "B", "B", "B", "B", "B", "B", "B", "B", "B", "B", "B", "B", "B", "B", "Nb", "Nb", "Nb", "Nb", "Nb", "Nb", "Nb", "Nb"], "cartesian_positions_angstrom": [[-2.433, 5.567, -16.103], [-3.431, 8.572, -16.101], [-0.405, 9.583, -16.103], [0.582, 6.582, -16.098], [3.593, 7.59, -16.093], [-5.427, 4.563, -16.094], [1.581, 3.568, -16.091], [-1.42, 2.564, -16.087], [-2.421, 10.582, -15.339], [-1.426, 7.562, -15.326], [2.588, 5.577, -15.311], [-0.424, 4.588, -15.309], [-4.436, 6.547, -15.296], [-3.424, 3.553, -15.29], [1.593, 8.596, -15.286], [0.586, 1.578, -15.28], [-1.929, 4.08, -14.404], [-3.931, 10.081, -14.396], [0.074, 8.078, -14.382], [-4.91, 3.021, -14.368], [-0.904, 1.082, -14.36], [1.076, 5.119, -14.358], [-5.94, 6.067, -14.353], [-2.955, 7.043, -14.339], [-1.92, 9.039, -13.551], [-4.979, 8.063, -13.538], [-6.88, 4.039, -13.53], [2.089, 7.127, -13.497], [-0.972, 6.098, -13.456], [-3.949, 4.987, -13.437], [0.085, 3.183, -13.438], [-2.899, 2.035, -13.437], [-3.931, 9.997, -12.164], [-0.632, 1.123, -12.065], [-1.989, 4.122, -11.707], [1.689, 3.842, -11.329], [-5.453, 4.203, -11.323], [0.921, 8.092, -11.282], [-1.495, 7.848, -11.228], [-1.868, 10.134, -10.05], [1.869, 5.951, -10.055], [-2.051, 2.077, -10.008], [-1.998, 5.866, -9.857], [-5.994, 6.019, -9.825], [-4.015, 10.062, -8.705], [-0.045, 1.998, -8.531], [-3.995, 2.059, -8.474], [0.003, 5.967, -8.457], [-3.988, 6.043, -8.454], [-4.051, 12.015, -7.149], [-3.978, 8.104, -7.134], [0.006, 8.036, -7.101], [0.009, 3.973, -7.052], [-4.026, 4.033, -7.036], [-6.065, 4.013, -5.679], [2.044, 4.015, -5.68], [2.008, 8.016, -5.678], [-2.004, 4.011, -5.644], [-1.999, 8.05, -5.678], [-2.007, 10.037, -4.256], [-6.022, 6.022, -4.256], [2.007, 6.022, -4.256], [-2.007, 2.007, -4.256], [-2.007, 6.022, -4.256], [0.0, 10.037, -2.844], [-4.015, 6.022, -2.844], [-4.015, 10.037, -2.844], [0.0, 2.007, -2.844], [0.0, 6.022, -2.844], [-4.015, 4.015, -1.422], [-4.015, 8.029, -1.422], [0.0, 0.0, -1.422], [0.0, 4.015, -1.422], [0.0, 8.029, -1.422], [-6.022, 4.015, 0.0], [2.007, 4.015, 0.0], [2.007, 8.029, 0.0], [-2.007, 4.015, 0.0], [-2.007, 8.029, 0.0], [-2.007, 10.037, 1.411], [-6.022, 6.022, 1.411], [2.007, 6.022, 1.411], [-2.007, 2.007, 1.411], [-2.007, 6.022, 1.411], [0.0, 10.037, 2.822], [-4.015, 6.022, 2.822], [-4.015, 10.037, 2.822], [0.0, 2.007, 2.822], [0.0, 6.022, 2.822], [-4.015, 4.015, 4.245], [-4.015, 8.029, 4.245], [0.0, 0.0, 4.245], [0.0, 4.015, 4.245], [0.0, 8.029, 4.245], [-6.002, 4.004, 5.685], [2.037, 3.99, 5.69], [2.012, 8.002, 5.667], [-2.035, 4.035, 5.683], [-2.03, 8.054, 5.676], [-2.066, 1.993, 7.035], [-2.078, 6.063, 7.084], [2.085, 5.998, 7.09], [-2.05, 10.044, 7.111], [-5.944, 5.994, 7.109], [0.002, 6.004, 8.36], [-0.016, 2.01, 8.357], [-0.056, 9.956, 8.54], [-3.982, 10.044, 8.629], [-3.995, 6.126, 8.686], [-0.006, 4.002, 9.725], [-3.68, 3.958, 9.828], [-0.213, 0.117, 9.872], [0.112, 7.879, 9.903], [-4.036, 8.224, 10.388], [-1.792, 3.549, 11.276], [1.712, 4.443, 11.315], [1.936, 8.004, 11.683], [-1.051, 6.923, 11.96], [-7.161, 5.036, 11.98], [-2.093, 10.002, 12.036], [-4.125, 5.907, 12.099], [0.982, 5.996, 13.39], [-1.171, 1.946, 13.395], [-3.07, 7.954, 13.397], [-2.077, 4.964, 13.452], [-0.062, 8.947, 13.454], [-6.135, 6.986, 13.456], [-4.146, 11.035, 13.46], [-5.16, 3.98, 13.483], [-5.091, 8.989, 14.308], [-0.095, 3.967, 14.309], [-3.13, 2.959, 14.314], [-2.108, 9.981, 14.318], [-4.111, 5.972, 14.343], [-1.078, 6.968, 14.365], [-7.146, 4.981, 14.38], [1.909, 7.984, 14.402], [-3.606, 9.483, 15.233], [1.413, 4.48, 15.252], [-4.617, 2.452, 15.254], [-1.604, 3.457, 15.258], [-2.601, 6.482, 15.264], [0.41, 7.476, 15.278], [-0.607, 0.462, 15.281], [-5.626, 5.468, 15.281], [-1.601, 8.485, 16.042], [-4.607, 7.482, 16.041], [-6.625, 3.455, 16.049], [-3.608, 4.47, 16.048], [-0.589, 5.472, 16.051], [0.398, 2.467, 16.056], [2.418, 6.47, 16.065], [-2.61, 1.465, 16.068], [-0.597, 0.454, 17.915], [-3.608, 9.486, 17.909], [-4.615, 2.463, 17.909], [0.405, 7.482, 17.913], [1.413, 4.467, 17.907], [-5.616, 5.473, 17.907], [-2.604, 6.477, 17.907], [-1.602, 3.469, 17.91], [2.415, 6.476, 18.691], [-4.611, 7.479, 18.689], [-1.601, 8.485, 18.69], [-0.598, 5.474, 18.69], [0.408, 2.463, 18.688], [-6.619, 3.466, 18.691], [-3.609, 4.47, 18.69], [-2.606, 1.46, 18.692], [-4.109, 10.993, 19.699], [-3.106, 7.983, 19.699], [-0.096, 8.988, 19.701], [0.908, 5.975, 19.698], [-6.116, 6.979, 19.7], [-5.114, 3.969, 19.701], [-2.104, 4.972, 19.699], [-1.1, 1.962, 19.699], [-5.114, 8.987, 20.478], [-4.107, 5.976, 20.481], [-1.103, 6.979, 20.48], [-0.092, 3.968, 20.476], [-7.116, 4.973, 20.48], [-2.103, 9.991, 20.483], [-3.106, 2.965, 20.482], [1.911, 7.983, 20.479]]}, "structure_relaxed_in_r2scan": {"lattice_angstrom": [[4.015, 8.029, 0.0], [-8.029, 4.015, 0.0], [3.333, 0.403, 38.478]], "species": ["Nb", "Nb", "Nb", "Nb", "Nb", "Nb", "Nb", "Nb", "B", "B", "B", "B", "B", "B", "B", "B", "B", "B", "B", "B", "B", "B", "B", "B", "Nb", "Nb", "Nb", "Nb", "Nb", "Nb", "Nb", "Nb", "As", "As", "As", "As", "As", "As", "As", "Al", "Al", "Al", "Al", "Al", "As", "As", "As", "As", "As", "Ga", "Ga", "Ga", "Ga", "Ga", "As", "As", "As", "As", "As", "Al", "Al", "Al", "Al", "Al", "As", "As", "As", "As", "As", "Ga", "Ga", "Ga", "Ga", "Ga", "As", "As", "As", "As", "As", "Al", "Al", "Al", "Al", "Al", "As", "As", "As", "As", "As", "Ga", "Ga", "Ga", "Ga", "Ga", "As", "As", "As", "As", "As", "Al", "Al", "Al", "Al", "Al", "As", "As", "As", "As", "As", "Ga", "Ga", "Ga", "Ga", "Ga", "As", "As", "As", "As", "As", "As", "As", "Nb", "Nb", "Nb", "Nb", "Nb", "Nb", "Nb", "Nb", "B", "B", "B", "B", "B", "B", "B", "B", "B", "B", "B", "B", "B", "B", "B", "B", "Nb", "Nb", "Nb", "Nb", "Nb", "Nb", "Nb", "Nb", "Nb", "Nb", "Nb", "Nb", "Nb", "Nb", "Nb", "Nb", "B", "B", "B", "B", "B", "B", "B", "B", "B", "B", "B", "B", "B", "B", "B", "B", "Nb", "Nb", "Nb", "Nb", "Nb", "Nb", "Nb", "Nb"], "cartesian_positions_angstrom": [[-2.428, 5.578, -16.124], [-3.432, 8.575, -16.127], [-0.407, 9.592, -16.125], [0.581, 6.592, -16.119], [3.594, 7.592, -16.144], [-5.431, 4.571, -16.118], [1.58, 3.574, -16.115], [-1.424, 2.577, -16.135], [-2.416, 10.598, -15.364], [-1.437, 7.577, -15.324], [2.579, 5.584, -15.309], [-0.422, 4.589, -15.321], [-4.439, 6.557, -15.305], [-3.42, 3.564, -15.281], [1.588, 8.599, -15.336], [0.582, 1.579, -15.317], [-1.92, 4.075, -14.441], [-3.929, 10.094, -14.415], [0.08, 8.094, -14.39], [-4.908, 3.02, -14.359], [-0.903, 1.083, -14.432], [1.073, 5.132, -14.359], [-5.942, 6.066, -14.39], [-2.959, 7.052, -14.349], [-1.93, 9.072, -13.554], [-4.988, 8.046, -13.547], [-6.9, 4.058, -13.559], [2.104, 7.167, -13.508], [-0.959, 6.1, -13.486], [-3.975, 5.014, -13.439], [0.078, 3.154, -13.458], [-2.858, 2.019, -13.459], [-3.962, 9.981, -12.183], [-0.584, 1.125, -11.982], [-2.012, 4.16, -11.718], [1.742, 3.814, -11.304], [-5.486, 4.147, -11.299], [0.938, 8.044, -11.239], [-1.491, 7.868, -11.207], [-1.865, 10.113, -10.012], [1.861, 5.918, -10.042], [-2.045, 2.045, -10.03], [-2.019, 5.876, -9.852], [-6.025, 5.974, -9.82], [-4.025, 10.061, -8.693], [-0.067, 2.006, -8.5], [-3.978, 2.063, -8.466], [-0.013, 5.957, -8.448], [-4.008, 6.046, -8.449], [-4.054, 12.018, -7.139], [-3.988, 8.102, -7.129], [0.006, 8.033, -7.101], [0.003, 3.966, -7.034], [-4.02, 4.042, -7.033], [-6.061, 4.012, -5.678], [2.04, 4.019, -5.671], [2.005, 8.013, -5.671], [-2.008, 4.014, -5.634], [-2.002, 8.048, -5.679], [-2.007, 10.037, -4.256], [-6.022, 6.022, -4.256], [2.007, 6.022, -4.256], [-2.007, 2.007, -4.256], [-2.007, 6.022, -4.256], [0.0, 10.037, -2.844], [-4.015, 6.022, -2.844], [-4.015, 10.037, -2.844], [0.0, 2.007, -2.844], [0.0, 6.022, -2.844], [-4.015, 4.015, -1.422], [-4.015, 8.029, -1.422], [0.0, 0.0, -1.422], [0.0, 4.015, -1.422], [0.0, 8.029, -1.422], [-6.022, 4.015, 0.0], [2.007, 4.015, 0.0], [2.007, 8.029, 0.0], [-2.007, 4.015, 0.0], [-2.007, 8.029, 0.0], [-2.007, 10.037, 1.411], [-6.022, 6.022, 1.411], [2.007, 6.022, 1.411], [-2.007, 2.007, 1.411], [-2.007, 6.022, 1.411], [0.0, 10.037, 2.822], [-4.015, 6.022, 2.822], [-4.015, 10.037, 2.822], [0.0, 2.007, 2.822], [0.0, 6.022, 2.822], [-4.015, 4.015, 4.245], [-4.015, 8.029, 4.245], [0.0, 0.0, 4.245], [0.0, 4.015, 4.245], [0.0, 8.029, 4.245], [-6.009, 4.009, 5.661], [2.027, 3.993, 5.675], [2.011, 8.008, 5.656], [-2.027, 4.036, 5.668], [-2.023, 8.051, 5.653], [-2.048, 2.0, 7.03], [-2.065, 6.063, 7.07], [2.071, 6.001, 7.082], [-2.042, 10.046, 7.081], [-5.958, 5.991, 7.093], [0.002, 6.01, 8.366], [-0.015, 2.009, 8.37], [-0.047, 9.966, 8.501], [-3.978, 10.042, 8.59], [-3.999, 6.108, 8.624], [-0.007, 4.009, 9.76], [-3.687, 3.963, 9.816], [-0.205, 0.087, 9.886], [0.107, 7.913, 9.909], [-4.033, 8.172, 10.318], [-1.828, 3.579, 11.292], [1.75, 4.452, 11.317], [1.93, 7.999, 11.745], [-1.027, 6.9, 11.962], [-7.178, 5.08, 11.973], [-2.094, 10.024, 12.027], [-4.118, 5.928, 12.093], [0.981, 5.998, 13.421], [-1.172, 1.953, 13.415], [-3.07, 7.96, 13.408], [-2.077, 4.989, 13.497], [-0.081, 8.972, 13.478], [-6.149, 6.983, 13.493], [-4.132, 11.028, 13.476], [-5.15, 3.989, 13.49], [-5.093, 8.988, 14.318], [-0.095, 3.975, 14.338], [-3.131, 2.978, 14.33], [-2.108, 9.992, 14.363], [-4.109, 5.983, 14.375], [-1.086, 6.985, 14.39], [-7.141, 4.978, 14.397], [1.909, 7.992, 14.408], [-3.606, 9.493, 15.243], [1.413, 4.489, 15.257], [-4.617, 2.464, 15.268], [-1.606, 3.462, 15.259], [-2.602, 6.499, 15.297], [0.406, 7.49, 15.297], [-0.602, 0.463, 15.3], [-5.623, 5.469, 15.307], [-1.608, 8.497, 16.086], [-4.61, 7.491, 16.071], [-6.619, 3.462, 16.09], [-3.607, 4.478, 16.079], [-0.598, 5.475, 16.077], [0.398, 2.477, 16.079], [2.423, 6.48, 16.081], [-2.614, 1.47, 16.085], [-0.6, 0.46, 17.938], [-3.609, 9.497, 17.942], [-4.615, 2.467, 17.942], [0.405, 7.489, 17.938], [1.413, 4.478, 17.932], [-5.614, 5.481, 17.929], [-2.604, 6.484, 17.934], [-1.602, 3.471, 17.934], [2.41, 6.485, 18.707], [-4.611, 7.489, 18.706], [-1.602, 8.492, 18.713], [-0.599, 5.476, 18.71], [0.407, 2.469, 18.708], [-6.621, 3.474, 18.712], [-3.606, 4.476, 18.707], [-2.607, 1.464, 18.709], [-4.111, 11.002, 19.728], [-3.109, 7.989, 19.724], [-0.097, 8.994, 19.731], [0.906, 5.982, 19.727], [-6.118, 6.988, 19.72], [-5.112, 3.974, 19.723], [-2.102, 4.977, 19.723], [-1.101, 1.968, 19.726], [-5.115, 8.996, 20.501], [-4.109, 5.982, 20.495], [-1.104, 6.984, 20.507], [-0.094, 3.972, 20.501], [-7.119, 4.98, 20.498], [-2.105, 9.998, 20.508], [-3.106, 2.97, 20.502], [1.91, 7.988, 20.504]]}}], "notes_on_the_results": {"notes": ["in cell 1 the two interfaces together are rich in the semiconductor's anions, as the search could choose among a face's endings and add atoms; a real contact with fewer to draw on could have another barrier", "the search could add or remove atoms at the chemical potentials given, as if from a reservoir, and the interface energy includes what that gained; had the two crystals been their only source, with pure elements left over or the alloy's proportions shifted, the same cells would give 1.95 J/m², or less if those elements reacted in turn", "along (001) this ordered alloy is a stack of pure planes, and the search tried only three of each face's four endings, so which parent compound's layer meets the contact, and a surplus of up to a plane, may come from that limit or from only a slight preference"]}, "run_times": ["structure search with the learned potential PET-MAD, 3 runs (181 to 192 atoms): 570 to 925 s each on 16 vCPUs (AMD EPYC, Intel Xeon).", "r²SCAN relaxation in our DFT code (185 atoms): 793 s on 16 vCPUs (Intel Xeon).", "r²SCAN single point in our DFT code (185 atoms): 430 s on 60 vCPUs (Intel Xeon)."]}